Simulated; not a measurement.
{"material": "amorphous SiO₂/largely crystalline HfO₂ with an oxide layer of 50% Al and 50% Ra", "family": "dipole layers between amorphous silica and largely crystalline hafnia", "design": {"dopant": "Ra", "codopant": "Al", "share": 50}, "added_cations_1e14_per_cm2": {"Al": 3.63, "Ra": 3.63}, "method": "Learned potentials made this structure. NEP89 quenched the two films, and PET-MAD relaxed them, and then, with every mass set to 25 u, melted the middle of the stack at 5000 K, held it at 3200 K for 4.5 ps, cooled it to 1400 K in 9 ps and then to 100 K, and relaxed it. r²SCAN at 500 eV (PAW, Γ point, dipole correction) then relaxed it for up to 12 steps, towards 0.12 eV/Å. Atoms tagged 0 stayed where the potentials put them, and those tagged 2 moved as one body. The undoped stacks' and crystalline oxides' values were calculated beforehand in the DFT code, with the same PAW files. A threshold shift is the vacuum step of a blank, which is the same stack with a layer of HfO₂, less this stack's.", "check_against_measurements": "This method missed its check: for six elements, differences between mean shifts were 0.32 V off, where 0.25 was allowed and predicting no change gives 0.44. That supports a large change's direction, and not its size. The other quantities are unchecked. Measured with Al alone, in other stacks: +40 mV for each 10¹⁴/cm² (Suarez-Segovia et al., IEEE Electron Device Letters), and +0.12 V for 0.56 nm of its oxide (Zheng et al., IEEE Transactions on Electron Devices, 2022). No measured shift was compared for Ra.", "limits": "There is no silicon channel, gate metal or fixed charge, and the layer was put at the interface by hand. The potentials have no explicit long-range electrostatics. PET-MAD's energies favour large dipoles more than r²SCAN's do, so it probably exaggerates differences between layers. The slab's free faces can set its gap. The melt's height is fixed by an assumed volume for each oxide, which the added thickness mostly repeats.", "note": "This is one small glass. Its step scatters from glass to glass by 0.6 to 1.2 V, depending on the layer, so only the mean of many is a prediction. A state's shares are as the DFT code divides it among the atoms, and another division would give other shares.", "zero_of_the_shifts": "The blank only adds HfO₂ to HfO₂, which should shift nothing, yet its vacuum step lies 0.26 ± 0.05 V from that of the stack with no layer, for an unknown cause. So the zero of these shifts is unsure by about that much, and those from the blank were mostly more negative than the measured ones.", "threshold_shift_of_all_cells_V": {"mean": -0.494, "standard_error": 0.077, "cells": 127, "mean_from_the_stack_with_no_layer": -0.227}, "r2SCAN": {"vacuum_step_hafnia_less_silica_eV": -1.666, "slab_gap_eV": 3.695, "highest_filled_state_shares": {"Si": 0.01, "O": 0.95, "Hf": 0.04, "Ra": 0.0, "Al": 0.0}, "lowest_empty_state_shares": {"Si": 0.0, "O": 0.38, "Hf": 0.62, "Ra": 0.0, "Al": 0.0}, "threshold_shift_V": -0.356, "largest_force_left_eV_per_angstrom": 0.068, "dopants": {"Al": {"effective_coordination_number": 3.91, "oxygen_bond_angstrom": 1.764, "share_of_its_oxygens_on_Si": 0.67, "share_of_its_oxygens_on_Hf": 0.33}, "Ra": {"effective_coordination_number": 7.28, "oxygen_bond_angstrom": 2.837, "share_of_its_oxygens_on_Si": 0.48, "share_of_its_oxygens_on_Hf": 0.66}}, "Si_O_Si_bridges": 39, "oxygens_on_one_Si": 18, "O_O_bonds": 0}, "structure_from_the_learned_potentials": {"cell_angstrom": [10.5, 10.5, 29.0], "elements": "Si O Si O Si O Si Si O O O Si O Si O O O Si O O O O Si O Si O O O O Si O O O O O O Si Si Si Si Si O O O O O Si O O O O O O O O O Si O O O Si Si O O O Si O Si O O Si Si O O Hf Hf O O Hf O Hf O O O O Hf Hf O Hf O Hf O O Hf O O O O O Hf O Hf O O O O Hf O O O O Hf O O Hf O O Hf Hf O O Hf O Hf Hf O Hf O O O Hf O O O Hf O O O O O O Hf Hf O Ra Ra O O O O Al Al Ra Al O O Al O Ra O O O", "tags": "010100001111110111111101100110010010111010000111100000100001010011010010121221122121122112221112211121211111221211112211122212121221221222121222111111111111111111", "positions_angstrom": [[3.743, 9.258, 7.165], [6.236, 2.796, 10.676], [0.996, 9.025, 6.323], [5.021, 1.1, 13.15], [5.669, 6.847, 7.331], [3.729, 0.395, 7.378], [1.188, 6.043, 6.004], [9.689, 3.949, 5.772], [7.644, 0.082, 10.654], [1.728, 9.781, 10.286], [8.359, 3.604, 12.313], [8.67, 0.805, 9.477], [9.737, 10.075, 9.792], [2.235, 1.658, 16.749], [6.398, 7.084, 8.756], [8.705, 8.941, 12.849], [3.311, 1.067, 17.871], [8.664, 8.355, 16.944], [0.262, 4.262, 9.641], [4.786, 0.459, 9.983], [6.011, 4.604, 12.696], [4.584, 6.571, 13.718], [3.985, 4.706, 6.125], [0.481, 2.883, 11.766], [6.017, 5.814, 13.794], [5.349, 4.508, 5.199], [6.988, 3.467, 7.033], [9.115, 2.21, 10.161], [6.25, 9.261, 12.305], [10.188, 5.199, 8.438], [9.614, 4.097, 7.4], [8.129, 9.548, 17.943], [8.946, 6.193, 8.723], [3.477, 3.138, 6.364], [9.696, 6.879, 14.357], [4.702, 2.614, 8.445], [7.006, 4.02, 11.525], [7.663, 9.2, 11.517], [5.549, 1.801, 9.612], [4.295, 1.884, 7.061], [0.182, 2.709, 10.16], [2.595, 9.152, 6.016], [4.532, 5.652, 7.376], [8.241, 4.316, 5.067], [0.747, 9.041, 7.934], [9.034, 4.754, 16.431], [8.425, 7.788, 14.026], [7.902, 7.848, 10.65], [3.723, 9.422, 11.798], [8.18, 1.117, 6.029], [0.695, 7.567, 5.657], [9.844, 1.242, 8.038], [0.072, 10.287, 5.835], [0.232, 5.026, 5.186], [1.137, 1.512, 9.569], [2.716, 5.594, 5.6], [6.854, 4.629, 5.882], [5.634, 1.477, 6.248], [7.288, 1.22, 8.44], [0.978, 5.692, 16.312], [9.772, 1.103, 6.387], [9.801, 3.044, 12.905], [5.046, 8.304, 6.828], [3.22, 8.6, 8.558], [7.284, 5.235, 10.49], [7.654, 6.582, 9.656], [6.85, 6.189, 6.391], [0.705, 10.311, 9.132], [0.929, 5.877, 7.615], [10.278, 2.436, 5.588], [4.905, 10.047, 12.695], [7.044, 1.832, 6.944], [7.022, 1.222, 19.414], [3.034, 3.061, 21.92], [5.46, 1.586, 18.113], [1.785, 6.553, 23.507], [5.888, 4.807, 23.93], [4.431, 9.583, 14.272], [3.169, 10.281, 19.696], [0.638, 4.804, 23.933], [1.785, 3.055, 23.506], [7.078, 3.155, 17.726], [8.283, 3.054, 21.921], [4.43, 1.376, 20.265], [1.92, 1.309, 19.98], [9.697, 8.303, 22.402], [7.035, 3.055, 23.507], [9.741, 2.953, 18.322], [3.054, 3.003, 19.702], [0.64, 8.304, 23.927], [4.447, 8.307, 22.402], [5.562, 10.057, 22.117], [9.556, 4.735, 20.244], [5.652, 6.188, 19.861], [4.475, 3.311, 18.276], [0.64, 1.305, 23.929], [8.282, 6.558, 21.92], [9.327, 1.342, 20.384], [5.746, 1.14, 16.164], [4.415, 8.137, 17.902], [3.081, 4.808, 23.879], [8.827, 6.624, 19.735], [0.311, 6.552, 22.117], [3.142, 1.786, 15.369], [0.227, 6.566, 18.9], [1.761, 8.699, 20.142], [7.461, 9.744, 19.912], [6.871, 7.844, 19.976], [0.313, 3.055, 22.116], [3.031, 10.054, 21.919], [9.612, 1.572, 13.529], [9.698, 4.803, 22.403], [7.298, 5.126, 19.375], [5.54, 6.347, 17.876], [1.627, 7.698, 16.59], [2.644, 9.137, 17.76], [8.332, 1.309, 23.878], [1.784, 10.054, 23.504], [7.198, 5.074, 17.155], [3.989, 7.541, 16.088], [9.281, 8.517, 20.29], [9.698, 1.306, 22.403], [5.889, 1.305, 23.932], [7.033, 6.556, 23.505], [8.315, 2.915, 19.7], [3.082, 8.305, 23.877], [2.104, 6.792, 19.965], [3.082, 1.307, 23.872], [4.191, 7.772, 20.014], [8.329, 4.806, 23.875], [4.447, 4.806, 22.403], [4.335, 4.815, 20.371], [8.333, 8.306, 23.879], [8.282, 10.057, 21.921], [0.421, 4.539, 18.21], [5.561, 3.056, 22.118], [3.032, 6.556, 21.92], [5.89, 8.308, 23.929], [1.752, 4.585, 19.71], [0.309, 10.054, 22.117], [2.787, 6.625, 18.09], [4.45, 1.305, 22.401], [7.036, 10.056, 23.508], [5.561, 6.557, 22.115], [0.139, 10.377, 18.801], [3.638, 4.675, 16.03], [0.882, 0.885, 16.442], [7.984, 8.514, 15.458], [1.863, 3.15, 17.451], [10.328, 4.071, 14.049], [10.115, 5.377, 15.157], [4.606, 0.9, 14.872], [0.912, 10.189, 12.91], [3.459, 9.627, 10.029], [8.262, 6.951, 17.688], [6.286, 5.192, 15.313], [3.748, 7.949, 14.435], [1.994, 8.093, 14.656], [8.726, 1.666, 15.903], [10.273, 8.501, 16.756], [7.21, 6.866, 13.499], [5.219, 9.879, 18.693]]}, "structure_after_r2SCAN": {"cell_angstrom": [10.5, 10.5, 29.0], "elements": "Si O Si O Si O Si Si O O O Si O Si O O O Si O O O O Si O Si O O O O Si O O O O O O Si Si Si Si Si O O O O O Si O O O O O O O O O Si O O O Si Si O O O Si O Si O O Si Si O O Hf Hf O O Hf O Hf O O O O Hf Hf O Hf O Hf O O Hf O O O O O Hf O Hf O O O O Hf O O O O Hf O O Hf O O Hf Hf O O Hf O Hf Hf O Hf O O O Hf O O O Hf O O O O O O Hf Hf O Ra Ra O O O O Al Al Ra Al O O Al O Ra O O O", "tags": "010100001111110111111101100110010010111010000111100000100001010011010010121221122121122112221112211121211111221211112211122212121221221222121222111111111111111111", "positions_angstrom": [[3.743, 9.258, 7.165], [6.281, 2.712, 10.594], [0.996, 9.025, 6.323], [4.913, 0.945, 12.937], [5.669, 6.847, 7.331], [3.729, 0.395, 7.378], [1.188, 6.043, 6.004], [9.689, 3.949, 5.772], [7.682, 0.049, 10.584], [1.816, 9.866, 10.274], [8.331, 3.609, 12.195], [8.718, 0.806, 9.461], [9.822, 10.12, 9.83], [2.066, 1.446, 16.352], [6.398, 7.084, 8.756], [8.778, 8.798, 12.723], [3.099, 0.816, 17.487], [8.479, 8.137, 16.648], [0.288, 4.276, 9.634], [4.822, 0.391, 9.928], [5.894, 4.461, 12.51], [4.484, 6.461, 13.43], [3.985, 4.706, 6.125], [0.469, 2.805, 11.734], [5.909, 5.716, 13.546], [5.349, 4.508, 5.199], [6.988, 3.467, 7.033], [9.139, 2.234, 10.106], [6.345, 9.218, 12.26], [10.188, 5.199, 8.438], [9.614, 4.097, 7.4], [7.953, 9.366, 17.596], [8.946, 6.193, 8.723], [3.477, 3.138, 6.364], [9.53, 6.581, 14.135], [4.702, 2.614, 8.445], [6.978, 3.964, 11.405], [7.736, 9.167, 11.446], [5.583, 1.731, 9.554], [4.295, 1.884, 7.061], [0.219, 2.709, 10.117], [2.595, 9.152, 6.016], [4.532, 5.652, 7.376], [8.241, 4.316, 5.067], [0.747, 9.041, 7.934], [8.927, 4.572, 16.347], [8.343, 7.584, 13.775], [7.954, 7.834, 10.56], [3.82, 9.125, 11.677], [8.18, 1.117, 6.029], [0.695, 7.567, 5.657], [9.844, 1.242, 8.038], [0.072, 10.287, 5.835], [0.232, 5.026, 5.186], [1.182, 1.557, 9.456], [2.716, 5.594, 5.6], [6.854, 4.629, 5.882], [5.634, 1.477, 6.248], [7.288, 1.22, 8.44], [0.86, 5.472, 16.014], [9.772, 1.103, 6.387], [9.673, 2.846, 12.761], [5.046, 8.304, 6.828], [3.22, 8.6, 8.558], [7.251, 5.197, 10.398], [7.649, 6.558, 9.629], [6.85, 6.189, 6.391], [0.772, 10.334, 9.139], [0.929, 5.877, 7.615], [10.278, 2.436, 5.588], [4.925, 9.87, 12.572], [7.044, 1.832, 6.944], [6.752, 0.976, 19.142], [2.785, 2.771, 21.566], [5.236, 1.327, 17.822], [1.537, 6.263, 23.152], [5.64, 4.518, 23.576], [4.383, 9.417, 14.129], [2.918, 10.003, 19.338], [0.39, 4.514, 23.578], [1.537, 2.766, 23.152], [6.905, 2.931, 17.463], [8.035, 2.765, 21.566], [4.19, 1.107, 19.919], [1.705, 1.052, 19.619], [9.448, 8.013, 22.048], [6.787, 2.766, 23.152], [9.576, 2.579, 18.012], [2.829, 2.743, 19.337], [0.392, 8.014, 23.572], [4.199, 8.018, 22.048], [5.314, 9.767, 21.762], [9.317, 4.425, 19.892], [5.431, 5.971, 19.543], [4.267, 3.058, 17.934], [0.392, 1.016, 23.575], [8.034, 6.269, 21.565], [9.03, 0.97, 20.031], [5.648, 0.955, 15.891], [4.196, 7.886, 17.56], [2.833, 4.519, 23.524], [8.622, 6.373, 19.399], [0.063, 6.262, 21.762], [3.041, 1.666, 15.033], [0.002, 6.258, 18.588], [1.515, 8.434, 19.77], [7.309, 9.521, 19.571], [6.658, 7.632, 19.655], [0.065, 2.766, 21.762], [2.783, 9.765, 21.564], [9.35, 1.349, 13.201], [9.45, 4.514, 22.049], [7.073, 4.91, 19.073], [5.324, 6.105, 17.554], [1.466, 7.475, 16.22], [2.427, 8.903, 17.428], [8.084, 1.019, 23.524], [1.536, 9.764, 23.149], [7.006, 4.861, 16.901], [3.706, 7.282, 15.757], [9.095, 8.254, 19.934], [9.45, 1.016, 22.048], [5.641, 1.016, 23.577], [6.785, 6.267, 23.151], [8.111, 2.616, 19.347], [2.834, 8.016, 23.522], [1.851, 6.532, 19.612], [2.833, 1.018, 23.517], [3.978, 7.542, 19.703], [8.081, 4.517, 23.52], [4.199, 4.517, 22.049], [4.129, 4.556, 20.024], [8.084, 8.016, 23.524], [8.033, 9.767, 21.567], [0.188, 4.23, 17.862], [5.313, 2.766, 21.764], [2.784, 6.266, 21.565], [5.642, 8.019, 23.575], [1.534, 4.312, 19.366], [0.061, 9.765, 21.762], [2.593, 6.416, 17.78], [4.201, 1.016, 22.046], [6.787, 9.766, 23.153], [5.313, 6.268, 21.761], [-0.054, 10.22, 18.328], [3.474, 4.465, 15.71], [0.77, 0.64, 15.901], [7.82, 8.307, 15.167], [1.651, 2.896, 17.093], [10.141, 3.707, 14.048], [9.946, 5.128, 14.983], [4.487, 0.742, 14.642], [0.919, 10.22, 12.899], [3.506, 9.577, 10.003], [8.012, 6.762, 17.393], [6.187, 5.077, 15.048], [3.588, 7.803, 14.113], [1.837, 7.99, 14.296], [8.469, 1.448, 15.614], [10.089, 8.215, 16.474], [7.115, 6.727, 13.169], [4.968, 9.631, 18.315]]}, "run_times": ["melt and quench of 2 cells with the learned potential PET-MAD, 64 runs (162 atoms): 1,942 to 4,843 s each on 4 vCPUs (AMD EPYC, Intel Xeon).", "r²SCAN relaxation, 128 runs (162 atoms): 213 to 3,487 s each on 16 vCPUs (AMD EPYC, Intel Xeon).", "HSE06 single point, 4 runs (162 atoms): 489 to 642 s each on 16 vCPUs (AMD EPYC)."]}